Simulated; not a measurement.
{"formula": "Mn4SiO4(TeO3)Br2", "space_group": "P2_1/m", "property": "band gap and magnetic moments under pressure", "method": {"name": "r²SCAN+U+rVV10 (U = 1.7 eV on Mn), from cells of slightly less and more volume with the shape and atoms relaxed, at 0 K", "program": "dft", "known_error": "In our tests of r²SCAN on nine mostly stiff crystals without moments, the gap's dE/d ln V was on average 1.0 eV from the measured one and its dE/dP 7 meV per GPa, though a soft crystal's error per GPa can be many times that, and those tests say nothing of a magnet's slopes."}, "notes": ["Its molecules, chains or layers are only weakly bound to one another, so the modulus, and any slope per GPa, is rough.", "The slopes leave out spin–orbit coupling, which can change them.", "The remaining notes are on the crystal's structure and ground state.", "In our tests on oxides of divalent Mn or Ni, the gap in r²SCAN with a U was mostly too narrow, by up to 1.8 eV.", "r²SCAN+U+rVV10 can choose the wrong magnetic order, or give one to a crystal that really has none."], "caution": "The crystal's structure or ground state is in some doubt; see the notes after the results.", "structure": {"cell": {"a": 5.546, "b": 6.452, "c": 12.788, "beta": 93.67}, "sites": [["Mn", "2e", 0.0407, 0.25, 0.3218], ["Mn", "2e", 0.1495, 0.25, 0.8338], ["Mn", "4f", 0.3565, 0.0047, 0.133], ["Si", "2e", 0.8448, 0.25, 0.061], ["O", "2e", 0.1206, 0.25, 0.1143], ["O", "2e", 0.4909, 0.25, 0.7642], ["O", "2e", 0.848, 0.25, 0.9323], ["O", "4f", 0.1048, 0.5475, 0.2726], ["O", "4f", 0.2934, 0.5363, 0.9091], ["Te", "2e", 0.7051, 0.25, 0.652], ["Br", "2e", 0.1545, 0.25, 0.5196], ["Br", "2e", 0.5764, 0.25, 0.3233]], "relaxed_in": "r²SCAN+U+rVV10 (U = 1.7 eV on Mn)", "starting_structure": "a measured one from the Crystallography Open Database"}, "values": {"gap_slope_with_pressure_meV_per_GPa": -76.1, "gap_slope_with_log_volume_eV": 4.5, "least_direct_gap_slope_with_log_volume_eV": 4.58, "log_moment_slope_with_log_volume": 0.05, "hydrostatic_bulk_modulus_GPa": 59.1}, "ground_state": {"method": "r²SCAN+U+rVV10", "program": "dft", "energy_above_hull_meV_per_atom": 0, "band_gap_eV": 2.85, "band_gap_with_spin_orbit_eV": 2.8, "magnetic_order": "antiferromagnetic"}, "notes_on_the_results": {"notes": ["With 2% less and more volume (steps of 0.02 in ln V), and the shape and atoms relaxed, in the same magnetic order, the pressure changes by +1.27 and −1.09 GPa, which is a bulk modulus of 59.1 GPa. Each 1% of volume changes a by 0.09%, b by 0.12% and c by 0.78%, and the angles too.", "The r²SCAN+U+rVV10 gap changes by −91 meV when squeezed and by +89 meV when stretched, so dE/d ln V is 4.50 eV and dE/dP is −76.1 meV per GPa.", "The least direct gap changes by −94 meV when squeezed and by +89 meV when stretched, so its dE/d ln V is 4.58 eV and its dE/dP is −77.5 meV per GPa.", "The integral of the spin density's size, which is 1.30 μB per atom, changes by −0.10% when squeezed and by +0.10% when stretched, so d ln m/d ln V is 0.05.", "The remaining notes are on the crystal's structure and ground state.", "In its magnetic order, a distortion strains the crystal by up to 0.2% and shifts atoms by up to 0.02 Å, which is averaged out in the structure that is given."]}, "run_times": {"this_property": ["r²SCAN+U+rVV10 relaxation in a fixed cell, 11 runs (60 atoms, 48 k-points, spin-polarised): from 87 s (1 step) to 5.6 min (6 steps) on 16 vCPUs (AMD EPYC), summing to 38 min.", "r²SCAN+U+rVV10 single point with band energies, 3 runs (60 atoms, 48 k-points, bands at 55 k-points, spin-polarised): 2.2 to 2.8 min each on 16 vCPUs (AMD EPYC), summing to 7.7 min.", "Together these used 12 vCPU-hours."]}}